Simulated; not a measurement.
{"material": "amorphous SiO₂/largely crystalline HfO₂ with an oxide layer of 50% Gd and 50% La", "family": "dipole layers between amorphous silica and largely crystalline hafnia", "design": {"dopant": "La", "codopant": "Gd", "share": 50}, "added_cations_1e14_per_cm2": {"Gd": 3.63, "La": 3.63}, "method": "Learned potentials made this structure. NEP89 quenched the two films, and PET-MAD relaxed them, and then, with every mass set to 25 u, melted the middle of the stack at 5000 K, held it at 3200 K for 4.5 ps, cooled it to 1400 K in 9 ps and then to 100 K, and relaxed it. r²SCAN in VASP at 420 eV (PAW, Γ point, dipole correction) then relaxed it for up to 12 steps, towards 0.12 eV/Å. Atoms tagged 0 stayed where the potentials put them, and those tagged 2 moved as one body. A threshold shift is the vacuum step of a blank, which is the same stack with a layer of HfO₂, less this stack's. The learned potential is poor for open 4f shells, so it melted Y in place of Gd, and only the DFT relaxation tells the two apart. There Gd is trivalent, with its 4f electrons held in the core, so their levels are left out of the gap. Our DFT code has no PAW file of Eu, Gd or Yb with 4f in the core, so VASP calculated these cells. The undoped ones are our DFT code's.", "check_against_measurements": "This method missed its check: for six elements, differences between mean shifts were 0.32 V off, where 0.25 was allowed and predicting no change gives 0.44. That supports a large change's direction, and not its size. The other quantities are unchecked. Measured with Gd alone, in other stacks: about −0.35 V from a cap of unknown dose, though +0.11 V without the gate's silicon overlayer (Caraveo-Frescas et al., Applied Physics Letters, 2012).", "limits": "There is no silicon channel, gate metal or fixed charge, and the layer was put at the interface by hand. The potentials have no explicit long-range electrostatics. PET-MAD's energies favour large dipoles more than r²SCAN's do, so it probably exaggerates differences between layers. The slab's free faces can set its gap. The melt's height is fixed by an assumed volume for each oxide, which the added thickness mostly repeats.", "note": "This is one small glass. Its step scatters from glass to glass by 0.6 to 1.2 V, depending on the layer, so only the mean of many is a prediction. A state's shares are of its weight inside VASP's PAW spheres, and another division would give other shares.", "zero_of_the_shifts": "The blank only adds HfO₂ to HfO₂, which should shift nothing, yet its vacuum step lies 0.26 ± 0.05 V from that of the stack with no layer, for an unknown cause. So the zero of these shifts is unsure by about that much, and those from the blank were mostly more negative than the measured ones.", "threshold_shift_of_all_cells_V": {"mean": -0.617, "standard_error": 0.077, "cells": 128, "mean_from_the_stack_with_no_layer": -0.352}, "r2SCAN": {"vacuum_step_hafnia_less_silica_eV": -1.017, "slab_gap_eV": 4.332, "highest_filled_state_shares": {"O": 0.95, "Si": 0.0, "Hf": 0.05, "Gd": 0.0, "La": 0.0}, "lowest_empty_state_shares": {"O": 0.18, "Si": 0.01, "Hf": 0.17, "Gd": 0.37, "La": 0.26}, "threshold_shift_V": -0.411, "largest_force_left_eV_per_angstrom": 0.192, "dopants": {"Gd": {"effective_coordination_number": 5.25, "oxygen_bond_angstrom": 2.313, "share_of_its_oxygens_on_Si": 0.33, "share_of_its_oxygens_on_Hf": 0.62}, "La": {"effective_coordination_number": 4.58, "oxygen_bond_angstrom": 2.369, "share_of_its_oxygens_on_Si": 0.62, "share_of_its_oxygens_on_Hf": 0.31}}, "Si_O_Si_bridges": 42, "oxygens_on_one_Si": 12, "O_O_bonds": 0}, "structure_from_the_learned_potentials": {"cell_angstrom": [10.5, 10.5, 29.0], "elements": "O Si Si Si O O O Si O O O Si Si O Si O Si Si Si O Si O O Si O O O Si Si O O O O O Si O O Si O O Si O O O O Si O O Si O O O O Si O Si O O O Si Si O O Si O O O O O O O O O O O O O O O Hf O O O Hf O O O Hf O O Hf O Hf O O O O Hf O O O Hf O O Hf O O Hf Hf Hf O O O Hf O Hf O O O O O Hf Hf Hf Hf O O O Hf Hf O O Hf O O O Hf Hf Hf O Hf O O O O Gd La O O La O O O Gd O O O O Gd O O Gd La La", "tags": "00111100000110111001000110100110001110100111110011010100111110001101111012212111111212121221211121122221122121122121221212122111122212221121222111111111111111111111", "positions_angstrom": [[3.377, 3.662, 5.782], [4.443, 4.417, 6.766], [6.984, 6.343, 8.989], [4.222, 9.292, 13.765], [8.241, 6.748, 12.682], [10.178, 5.749, 11.162], [4.053, 10.207, 8.23], [3.452, 9.07, 7.228], [10.32, 10.194, 5.595], [0.429, 7.787, 6.879], [9.6, 4.135, 7.093], [2.107, 7.373, 13.526], [3.717, 0.429, 9.68], [0.727, 4.237, 5.138], [5.636, 4.782, 11.355], [2.604, 10.134, 10.509], [9.019, 9.853, 11.05], [1.226, 7.245, 8.227], [0.24, 4.218, 8.212], [4.534, 3.666, 10.927], [5.361, 7.169, 6.71], [0.87, 9.965, 8.05], [9.397, 2.346, 5.105], [8.518, 6.756, 14.306], [0.459, 1.448, 9.998], [4.699, 8.564, 6.323], [9.788, 0.238, 12.145], [9.644, 3.925, 5.506], [10.428, 0.563, 8.725], [9.705, 8.392, 11.309], [9.228, 10.249, 9.464], [4.219, 6.012, 6.643], [7.773, 5.666, 7.738], [6.551, 6.678, 5.718], [6.138, 0.096, 11.713], [6.193, 5.308, 9.923], [10.168, 3.761, 9.609], [0.819, 9.331, 6.55], [3.278, 8.307, 12.86], [2.749, 7.837, 8.065], [1.814, 3.294, 5.985], [6.787, 4.089, 12.268], [4.701, 8.343, 14.993], [2.464, 6.168, 14.561], [8.73, 2.62, 11.373], [1.282, 5.999, 10.729], [6.019, 4.172, 6.373], [0.948, 5.666, 8.323], [7.607, 2.704, 12.563], [5.115, 0.361, 10.504], [9.992, 1.498, 7.472], [7.42, 9.768, 11.211], [1.41, 1.772, 5.574], [3.457, 3.605, 9.73], [2.364, 9.515, 6.099], [7.235, 5.285, 6.228], [1.728, 6.344, 12.268], [3.175, 1.996, 9.591], [1.196, 7.393, 9.878], [10.262, 2.706, 10.856], [9.031, 6.93, 11.281], [4.112, 3.984, 8.29], [5.928, 7.349, 8.238], [10.37, 1.303, 5.89], [8.091, 6.986, 9.965], [0.739, 3.005, 12.101], [1.483, 3.366, 7.583], [5.556, 9.681, 12.932], [3.368, 0.152, 14.027], [4.966, 5.88, 12.302], [2.262, 4.718, 10.252], [8.346, 4.826, 5.112], [8.828, 3.986, 19.666], [3.512, 5.35, 22.078], [0.01, 0.098, 22.075], [7.093, 1.563, 18.273], [7.01, 7.877, 21.888], [5.261, 4.04, 20.113], [10.474, 9.375, 18.005], [3.522, 8.165, 19.738], [3.519, 6.743, 18.274], [1.824, 1.477, 20.174], [1.426, 0.601, 16.448], [0.012, 3.876, 23.464], [3.528, 9.573, 18.167], [8.76, 2.582, 23.835], [5.123, 3.482, 15.345], [1.761, 1.212, 22.357], [10.496, 1.474, 18.418], [5.26, 7.834, 23.843], [3.512, 3.874, 23.46], [5.29, 6.727, 20.242], [5.263, 1.211, 22.358], [0.15, 6.588, 18.17], [1.754, 6.711, 20.229], [5.244, 1.503, 20.143], [3.51, 2.623, 21.874], [8.755, 0.254, 18.554], [3.498, 1.566, 18.175], [1.765, 5.022, 23.894], [3.511, 0.096, 22.072], [8.761, 6.468, 22.375], [1.76, 2.582, 23.828], [8.085, 2.672, 14.082], [10.465, 2.41, 16.528], [8.761, 10.278, 23.891], [0.012, 5.352, 22.082], [7.055, 8.063, 19.732], [0.01, 9.131, 23.47], [1.803, 0.18, 18.499], [8.877, 3.564, 16.555], [5.261, 2.58, 23.83], [0.004, 2.627, 21.876], [1.847, 5.445, 18.617], [5.262, 5.021, 23.893], [10.46, 7.98, 19.692], [0.002, 7.878, 21.889], [8.758, 7.835, 23.85], [1.704, 9.195, 19.9], [7.01, 2.625, 21.875], [0.565, 3.895, 17.928], [8.76, 1.215, 22.36], [7.034, 2.938, 19.752], [5.263, 6.463, 22.371], [7.012, 3.874, 23.463], [6.691, 4.176, 18.015], [5.303, 9.232, 19.902], [8.742, 1.498, 20.239], [5.258, 0.261, 18.461], [3.511, 9.13, 23.467], [7.013, 5.35, 22.08], [1.762, 10.277, 23.888], [0.062, 2.932, 19.825], [5.26, 10.277, 23.889], [1.758, 7.835, 23.842], [8.763, 5.023, 23.895], [5.217, 5.457, 18.654], [3.529, 2.879, 19.773], [7.011, 9.129, 23.469], [1.795, 4.06, 20.123], [1.761, 6.464, 22.372], [7.012, 0.097, 22.075], [3.509, 7.875, 21.886], [8.724, 6.747, 20.135], [1.271, 3.06, 15.158], [7.023, 2.508, 16.025], [1.522, 0.115, 12.305], [9.064, 0.671, 16.382], [8.795, 8.274, 14.948], [4.927, 5.67, 14.475], [5.522, 0.585, 16.39], [3.547, 4.259, 18.186], [6.789, 6.847, 18.062], [8.714, 5.321, 17.923], [9.749, 5.776, 14.615], [7.101, 6.423, 15.062], [8.795, 9.251, 19.927], [1.066, 8.511, 14.034], [0.763, 4.592, 13.713], [6.534, 1.507, 12.346], [7.062, 9.526, 18.124], [10.492, 9.461, 15.776], [3.51, 1.838, 15.714], [6.696, 8.774, 15.955]]}, "structure_after_r2SCAN": {"cell_angstrom": [10.5, 10.5, 29.0], "elements": "O Si Si Si O O O Si O O O Si Si O Si O Si Si Si O Si O O Si O O O Si Si O O O O O Si O O Si O O Si O O O O Si O O Si O O O O Si O Si O O O Si Si O O Si O O O O O O O O O O O O O O O Hf O O O Hf O O O Hf O O Hf O Hf O O O O Hf O O O Hf O O Hf O O Hf Hf Hf O O O Hf O Hf O O O O O Hf Hf Hf Hf O O O Hf Hf O O Hf O O O Hf Hf Hf O Hf O O O O Gd La O O La O O O Gd O O O O Gd O O Gd La La", "tags": "00111100000110111001000110100110001110100111110011010100111110001101111012212111111212121221211121122221122121122121221212122111122212221121222111111111111111111111", "positions_angstrom": [[3.377, 3.662, 5.782], [4.443, 4.417, 6.766], [6.959, 6.319, 8.987], [4.294, 9.223, 13.702], [8.391, 6.663, 12.714], [10.212, 5.705, 11.12], [4.053, 10.207, 8.23], [3.452, 9.07, 7.228], [10.32, 10.194, 5.595], [0.429, 7.787, 6.879], [9.6, 4.135, 7.093], [2.191, 7.338, 13.414], [3.748, 0.401, 9.695], [0.727, 4.237, 5.138], [5.65, 4.728, 11.318], [2.644, 10.107, 10.534], [9.068, 9.82, 11.046], [1.226, 7.245, 8.227], [0.24, 4.218, 8.212], [4.524, 3.618, 10.937], [5.361, 7.169, 6.71], [0.87, 9.965, 8.05], [9.397, 2.346, 5.105], [8.596, 6.804, 14.332], [0.511, 1.443, 9.969], [4.699, 8.564, 6.323], [9.848, 0.179, 12.153], [9.644, 3.925, 5.506], [10.428, 0.563, 8.725], [9.712, 8.344, 11.254], [9.244, 10.254, 9.469], [4.219, 6.012, 6.643], [7.773, 5.666, 7.738], [6.551, 6.678, 5.718], [6.193, 0.067, 11.718], [6.105, 5.291, 9.866], [10.152, 3.749, 9.588], [0.819, 9.331, 6.55], [3.474, 8.136, 12.812], [2.749, 7.837, 8.065], [1.814, 3.294, 5.985], [6.888, 4.029, 12.077], [4.742, 8.386, 15.016], [2.461, 6.168, 14.522], [8.714, 2.439, 11.194], [1.307, 5.958, 10.681], [6.019, 4.172, 6.373], [0.948, 5.666, 8.323], [7.686, 2.666, 12.442], [5.15, 0.358, 10.53], [9.992, 1.498, 7.472], [7.47, 9.759, 11.193], [1.41, 1.772, 5.574], [3.465, 3.571, 9.718], [2.364, 9.515, 6.099], [7.235, 5.285, 6.228], [1.776, 6.28, 12.212], [3.2, 1.962, 9.586], [1.211, 7.38, 9.872], [10.255, 2.674, 10.797], [9.067, 6.881, 11.264], [4.112, 3.984, 8.29], [5.928, 7.349, 8.238], [10.37, 1.303, 5.89], [8.06, 6.902, 10.004], [0.702, 2.981, 12.06], [1.483, 3.366, 7.583], [5.671, 9.607, 12.932], [3.451, 0.101, 13.876], [5.03, 5.8, 12.319], [2.263, 4.666, 10.209], [8.346, 4.826, 5.112], [9.212, 4.08, 19.361], [3.893, 5.472, 21.842], [0.392, 0.221, 21.839], [7.439, 1.645, 18.09], [7.392, 8.0, 21.652], [5.655, 4.143, 19.885], [10.815, 9.454, 17.881], [3.893, 8.253, 19.52], [3.903, 6.835, 18.054], [2.206, 1.594, 19.965], [1.749, 0.643, 16.305], [0.393, 3.998, 23.228], [3.893, 9.672, 17.997], [9.141, 2.705, 23.599], [5.334, 3.534, 15.178], [2.142, 1.335, 22.122], [10.851, 1.536, 18.27], [5.642, 7.957, 23.608], [3.893, 3.997, 23.225], [5.655, 6.834, 20.026], [5.644, 1.334, 22.122], [0.548, 6.692, 17.954], [2.142, 6.809, 20.0], [5.602, 1.617, 19.937], [3.891, 2.746, 21.639], [9.094, 0.337, 18.384], [3.851, 1.654, 17.98], [2.146, 5.145, 23.659], [3.892, 0.219, 21.836], [9.142, 6.59, 22.139], [2.142, 2.704, 23.593], [8.355, 2.755, 13.884], [10.817, 2.39, 16.379], [9.143, 10.401, 23.656], [0.393, 5.474, 21.846], [7.428, 8.154, 19.52], [0.392, 9.254, 23.235], [2.163, 0.263, 18.342], [9.265, 3.555, 16.31], [5.643, 2.703, 23.594], [0.385, 2.75, 21.641], [2.222, 5.54, 18.393], [5.643, 5.144, 23.658], [10.824, 8.065, 19.492], [0.384, 8.001, 21.653], [9.14, 7.958, 23.614], [2.077, 9.282, 19.71], [7.391, 2.748, 21.64], [0.953, 3.959, 17.693], [9.142, 1.338, 22.125], [7.428, 3.056, 19.523], [5.645, 6.586, 22.136], [7.394, 3.997, 23.227], [7.049, 4.251, 17.761], [5.673, 9.332, 19.701], [9.096, 1.619, 20.028], [5.612, 0.362, 18.311], [3.893, 9.253, 23.231], [7.395, 5.473, 21.844], [2.144, 10.4, 23.653], [0.436, 3.048, 19.602], [5.642, 10.4, 23.654], [2.14, 7.958, 23.606], [9.144, 5.146, 23.66], [5.605, 5.555, 18.45], [3.902, 2.992, 19.551], [7.393, 9.252, 23.234], [2.163, 4.168, 19.895], [2.143, 6.587, 22.136], [7.394, 0.22, 21.839], [3.89, 7.998, 21.651], [9.115, 6.865, 19.938], [1.548, 3.019, 14.934], [7.299, 2.623, 15.868], [1.575, 0.364, 12.256], [9.417, 0.719, 16.23], [8.916, 8.345, 14.862], [4.958, 5.727, 14.495], [5.834, 0.67, 16.212], [3.926, 4.364, 17.985], [7.161, 6.927, 17.893], [9.122, 5.41, 17.535], [9.784, 5.844, 14.836], [7.145, 6.522, 15.017], [9.144, 9.353, 19.744], [1.183, 8.53, 13.836], [0.722, 4.593, 13.713], [6.592, 1.457, 12.42], [7.408, 9.62, 17.933], [10.751, 9.45, 15.666], [3.797, 1.839, 15.514], [6.824, 8.934, 15.769]]}, "run_times": ["melt and quench of 2 cells with the learned potential PET-MAD, 64 runs (164 atoms): 2,233 to 5,214 s each on 4 vCPUs (AMD EPYC, Intel Xeon).", "r²SCAN relaxation in VASP, 128 runs (164 atoms): 1,324 to 6,794 s each on 16 vCPUs (AMD EPYC, Intel Xeon).", "HSE06 single point in VASP, 4 runs (164 atoms): 1,535 to 2,508 s each on 16 vCPUs (AMD EPYC)."]}